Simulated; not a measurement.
{"formula": "WNi6Ir", "space_group": "Fmmm", "property": "electric field gradients and quadrupole couplings", "method": {"name": "r²SCAN", "program": "our DFT code", "known_error": "These runs use's own PAW data, which differ from the ground state's."}, "notes": ["The gradients are for atoms at rest. Vzz is the tensor's principal value of largest size. A coupling is the size of eQVzz/h, for the isotope's tabulated quadrupole moment Q (Stone, IAEA, INDC(NDS)-0833, 2021). A site's number counts its element's sites in the structure's order.", "Spin–orbit coupling is left out, which can move the gradients at and beside W and Ir. In our tests it moved some heavy elements' by next to nothing, and Bi's in Bi₂Se₃ by over half.", "We haven't compared a gradient at W with measurement, so the known error doesn't cover it."], "caution": "Some of these results are doubtful; see the notes after them.", "structure": {"cell": {"a": 5.155, "b": 7.143, "c": 10.071}, "sites": [["W", "4a", 0, 0, 0], ["Ni", "8i", 0, 0, 0.2487], ["Ni", "16j", 0.25, 0.25, 0.128], ["Ir", "4b", 0, 0, 0.5]], "relaxed_in": "r²SCAN", "starting_structure": "a calculated one from the Alexandria database"}, "values": {"sites": {"W": {"Vzz_1e21_V_per_m2": 5.84, "asymmetry": 0.18}, "Ni1": {"Vzz_1e21_V_per_m2": 2.2, "asymmetry": 0.29, "isotope": "61Ni", "quadrupole_coupling_size_MHz": 8.62, "highest_NQR_line_MHz": 4.37}, "Ni2": {"Vzz_1e21_V_per_m2": -1.76, "asymmetry": 0.05, "isotope": "61Ni", "quadrupole_coupling_size_MHz": 6.88, "highest_NQR_line_MHz": 3.44}, "Ir": {"Vzz_1e21_V_per_m2": 7.14, "asymmetry": 0.64, "Vzz_axis": "along a (towards a neighbouring W)", "isotope": "191Ir", "quadrupole_coupling_size_MHz": 141, "highest_NQR_line_MHz": 75.1}}}, "ground_state": {"method": "r²SCAN", "program": "our DFT code", "energy_above_hull_meV_per_atom": 106, "magnetic_order": "none"}, "notes_on_the_results": {"notes": ["By Löwdin's projections in our DFT code, Ir's d orbitals hold 8.02 electrons, and dxy + dx²−y² − (dxz + dyz)/2 − dz² is +0.12, with z along the axis of Vzz. These counts move charge from anions to cations, so they compare only between sites with like neighbours, and to about 0.03 electron. A positive imbalance makes Vzz more positive, but uneven p orbitals, which aren't counted, often outweigh it.", "The gradient at Ir is less sure than the known error says.", "The gradient at Ni1 and Ni2 is less sure than the known error says. In our repeats of gradients over 0.3 × 10²¹ V/m² that passed our other checks, our DFT code's and VASP's sizes differed by over a quarter at 17 of 48 sites of Ni, against 4% of the sites of most other elements.", "At W, Ni1 and Ni2, a coarser mesh of k-points may change the gradient by up to a quarter, or by 0.04 × 10²¹ V/m² where it is small."]}, "run_times": {"this_property": ["Our DFT code, r²SCAN single point with electric field gradients (8 atoms, 4,096 k-points): 1.7 min on 4 vCPUs (Intel Xeon).", "Our DFT code, r²SCAN single point with electric field gradients on a coarser k-mesh as a check (8 atoms, 2,400 k-points): 1.7 min on 4 vCPUs (Intel Xeon).", "Our DFT code, r²SCAN single point (8 atoms, 1,024 k-points): 83 s on 4 vCPUs (Intel Xeon).", "Together these used 19 vCPU-minutes."]}}